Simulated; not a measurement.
{"formula": "SrCu", "space_group": "P6_3/mmc", "property": "phonon spectrum", "method": {"name": "harmonic phonons by finite displacements in r²SCAN+rVV10", "program": "The DFT code for the forces and phonopy 4.13 for the interpolation, with our own scripts for the force constants and sums", "known_error": "In our tests on crystals that r²SCAN makes metals without moments, the entropy at 298 K was typically 2% from the measured one and at worst 13% too low (13 crystals), the highest optical frequency at Γ, without any longitudinal shift, typically 4% and at worst 14% (14), and the zone's boundary wasn't tested."}, "notes": ["The force constants are from frozen waves at 8 distinct wavevectors, on a superlattice that is at least 17 Å across. The softest waves were calculated again with more k-points.", "The electrons are smeared by 0.15 eV, which weakens any anomaly that comes from the Fermi surface.", "The sums over the modes are given whether or not the crystal survives to each temperature, and leave out anharmonicity, thermal expansion and the electrons' part.", "The k-points can move a metal's low modes far: in our tests a denser mesh raised one by half in one metal, and made a large imaginary one real in another.", "An instability that the Fermi surface causes between the calculated wavevectors could be missed, as could a weak one to a uniform strain.", "The Debye temperature is that of a Debye spectrum with the same mean frequency, and can lie far from the usual one, which rests on the sound waves.", "The dispersion's lines are in the reciprocal axes of the conventional cell, and run from Γ up to the wave that doubles the primitive cell. A point with * is interpolated, which is least sure for the lowest branches, and can make a real mode imaginary."], "caution": "The crystal's structure or ground state is in some doubt; see the notes after the results.", "structure": {"cell": {"a": 4.275, "c": 15.474}, "sites": [["Sr", "4f", "1/3", "2/3", 0.6214], ["Cu", "2b", 0, 0, 0.25], ["Cu", "2c", "1/3", "2/3", 0.25]], "relaxed_in": "r²SCAN+rVV10", "starting_structure": "a calculated one from the Materials Project"}, "values": {"has_imaginary_modes": false, "highest_frequency_cm-1": 186, "optical_frequencies_at_gamma_cm-1": [18, 18, 45, 66, 66, 71, 71, 108, 111, 111, 113, 113, 121, 123, 123, 131, 131, 180, 180, 180, 180], "frequencies_at_zone_boundary_cm-1": {"A": [13, 13, 13, 13, 30, 30, 68, 68, 68, 68, 112, 112, 112, 112, 112, 112, 123, 123, 131, 131, 178, 178, 178, 178], "M": [71, 75, 75, 81, 84, 84, 87, 92, 94, 94, 94, 102, 111, 114, 118, 121, 126, 127, 136, 136, 166, 166, 182, 182], "L": [74, 74, 78, 78, 82, 82, 89, 89, 94, 94, 99, 99, 112, 112, 120, 120, 127, 127, 136, 136, 166, 166, 182, 182]}, "dispersion_cm-1": {"(ζ, 0, 0)": {"ζ = 0": [0, 0, 0, 18, 18, 45, 66, 66, 71, 71, 108, 111, 111, 113, 113, 121, 123, 123, 131, 131, 180, 180, 180, 180], "ζ = 1/8*": [17, 22, 30, 41, 42, 44, 69, 75, 78, 79, 102, 106, 110, 112, 120, 122, 122, 126, 129, 130, 178, 178, 179, 180], "ζ = 1/4": [37, 44, 45, 51, 72, 76, 78, 83, 90, 95, 100, 105, 107, 109, 120, 120, 125, 127, 128, 130, 174, 174, 180, 180], "ζ = 3/8*": [56, 63, 65, 71, 82, 88, 89, 90, 97, 97, 100, 102, 107, 111, 119, 120, 124, 127, 132, 133, 169, 169, 181, 181], "ζ = 1/2": [71, 75, 75, 81, 84, 84, 87, 92, 94, 94, 94, 102, 111, 114, 118, 121, 126, 127, 136, 136, 166, 166, 182, 182]}, "(ζ, ζ, 0)": {"ζ = 0": [0, 0, 0, 18, 18, 45, 66, 66, 71, 71, 108, 111, 111, 113, 113, 121, 123, 123, 131, 131, 180, 180, 180, 180], "ζ = 1/6*": [45, 47, 53, 56, 78, 80, 84, 86, 93, 99, 100, 104, 107, 108, 119, 119, 125, 126, 129, 132, 172, 172, 181, 181], "ζ = 1/4": [63, 70, 78, 79, 84, 86, 93, 95, 98, 101, 102, 102, 107, 107, 117, 117, 124, 125, 139, 139, 164, 164, 184, 184], "ζ = 1/3*": [79, 79, 81, 82, 94, 94, 94, 94, 95, 95, 97, 98, 107, 107, 120, 121, 121, 122, 152, 152, 152, 152, 186, 186], "ζ = 1/2": [71, 75, 75, 81, 84, 84, 87, 92, 94, 94, 94, 102, 111, 114, 118, 121, 126, 127, 136, 136, 166, 166, 182, 182]}, "(0, 0, ζ)": {"ζ = 0": [0, 0, 0, 18, 18, 45, 66, 66, 71, 71, 108, 111, 111, 113, 113, 121, 123, 123, 131, 131, 180, 180, 180, 180], "ζ = 1/8*": [3, 3, 8, 18, 18, 44, 66, 66, 71, 71, 108, 111, 111, 113, 113, 120, 123, 123, 131, 131, 179, 179, 180, 180], "ζ = 1/4*": [7, 7, 15, 17, 17, 41, 67, 67, 70, 70, 109, 111, 111, 112, 112, 118, 123, 123, 131, 131, 179, 179, 179, 179], "ζ = 3/8*": [10, 10, 15, 15, 23, 36, 68, 68, 69, 69, 110, 112, 112, 112, 112, 115, 123, 123, 131, 131, 178, 178, 178, 178], "ζ = 1/2": [13, 13, 13, 13, 30, 30, 68, 68, 68, 68, 112, 112, 112, 112, 112, 112, 123, 123, 131, 131, 178, 178, 178, 178]}}, "density_of_states": {"bin_width_cm-1": 10, "percent_of_modes": [0, 0, 1, 2, 3, 3, 4, 8, 11, 11, 13, 9, 12, 5, 1, 1, 4, 5, 7]}, "mean_frequency_cm-1": 110, "mean_frequency_by_element_cm-1": {"Sr": 93, "Cu": 126}, "debye_temperature_of_the_mean_frequency_K": 210, "widest_gap_cm-1": 0, "zero_point_energy_meV_per_atom": 20.4, "vibrational_free_energy_meV_per_atom": {"50 K": 19, "100 K": 13, "200 K": -15, "298 K": -54, "600 K": -218, "1000 K": -496}, "vibrational_entropy_J_per_K_mol_atoms": {"50 K": 6.6, "100 K": 18.0, "200 K": 33.4, "298 K": 43.0, "600 K": 60.2, "1000 K": 72.9}, "isochoric_heat_capacity_J_per_K_mol_atoms": {"50 K": 12.1, "100 K": 20.1, "200 K": 23.6, "298 K": 24.3, "600 K": 24.8, "1000 K": 24.9}, "isochoric_specific_heat_at_298_K_J_per_g_K": 0.322, "mean_on_site_force_constant_N_per_m": {"Sr": 48, "Cu": 66}, "rms_displacement_along_one_axis_at_298_K_Å": {"Sr": 0.126, "Cu": 0.124}, "rms_displacement_along_one_axis_at_0_K_Å": {"Sr": 0.048, "Cu": 0.05}, "rms_displacement_by_axis_at_298_K_Å": {"Sr": {"c": 0.126, "perpendicular to c": 0.127}, "Cu": {"c": 0.141, "perpendicular to c": 0.115}}}, "ground_state": {"method": "r²SCAN+rVV10", "program": "dft", "energy_above_hull_meV_per_atom": 0, "magnetic_order": "none"}, "notes_on_the_results": {"notes": ["The zone's boundary is listed only where a wave doubles the cell. The softest mode there has 57% of its kinetic energy on Sr and 43% on Cu, and moves the atoms mostly perpendicular to c.", "The spectrum has no gap wider than 6 cm⁻¹.", "The remaining notes are on the crystal's structure and ground state.", "Only estimates put some other structures of this formula higher, so one may still be lower. They rest on stored DFT results in the DFT code's r²SCAN, shifted by a fit to the scale of the DFT code's r²SCAN+rVV10. Only the shift depends on structures that a learned potential relaxed."]}, "run_times": {"this_property": ["r²SCAN+rVV10 single point (8 atoms, 576 k-points): 24 s on 4 vCPUs (AMD EPYC).", "r²SCAN+rVV10 single point, 34 runs: from 18 s (8 atoms, 1,536 k-points) to 4.4 min (32 atoms, 144 k-points) on 16 vCPUs, summing to 79 min.", "phonopy, phonon spectrum and thermal properties from given force constants (8 atoms): 2 s on 4 vCPUs (AMD EPYC).", "phonopy, phonon density of states from given force constants (8 atoms): 2 s on 4 vCPUs (AMD EPYC).", "phonopy, phonon dispersion from given force constants (8 atoms): 2 s on 4 vCPUs (AMD EPYC).", "Together these used 21 vCPU-hours."]}}